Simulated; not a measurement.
{"formula": "CsKSnS3", "space_group": "C2/m", "property": "band gap", "method": {"name": "HSE06, without phonons or spin–orbit coupling, but for the values that name the coupling", "program": "dft", "known_error": "In our tests on 150 semiconductors to which it gave 1 to 4 eV, HSE06 missed the measured gap by 0.3 eV on average, and was up to about 1 eV too narrow in ionic ones."}, "notes": ["The change that spin–orbit coupling makes to the gap is from HSE06 made self-consistent with it.", "Coordinates of k are in the reciprocal axes of the conventional cell."], "values": {"band_gap_eV": 3.4, "gap_type": "indirect", "valence_top_at": "zone-boundary point k = (0, 0, 0.5)", "conduction_bottom_at": "Γ", "least_direct_gap_eV": 3.46, "least_direct_gap_at": "Γ", "band_gap_with_spin_orbit_eV": 3.4, "least_direct_gap_with_spin_orbit_eV": 3.46}, "structure": {"cell": {"a": 13.974, "b": 7.023, "c": 10.032, "beta": 127.78}, "sites": [["Cs", "4i", 0.1901, 0, 0.819], ["K", "4i", 0.4194, 0, 0.6387], ["Sn", "4i", 0.1317, 0, 0.1996], ["S", "4g", 0, 0.2576, 0], ["S", "4i", 0.1297, 0, 0.4304], ["S", "4i", 0.3195, 0, 0.2526]], "relaxed_in": "r²SCAN+rVV10", "starting_structure": "a calculated one, made by putting other elements into a structure from the Materials Project or the Crystallography Open Database and relaxing it with the learned potential PET-OMat"}, "ground_state": {"method": "r²SCAN+rVV10", "program": "dft", "energy_above_hull_meV_per_atom": 0, "band_gap_eV": 2.76, "band_gap_with_spin_orbit_eV": 2.76, "magnetic_order": "none"}, "run_times": {"this_property": ["HSE06 single point with band energies, 2 runs (12 atoms): 12 s (16 k-points, bands at 1 k-point) and 16 s (30 k-points, bands at 4 k-points) on 16 vCPUs.", "HSE06+SOC single point with band energies (12 atoms, 16 k-points, bands at 1 k-point): 54 s on 16 vCPUs (AMD EPYC).", "Together these used 22 vCPU-minutes."]}}